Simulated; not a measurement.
{"formula": "BiCuS2", "space_group": "Pnma", "property": "point defect", "of": {"defect": "N on S's site", "site": ["S", "4c", 0.377, 0.25, 0.6804]}, "method": {"name": "r²SCAN+rVV10 supercell at one k-point, searched from several starting structures in PBEsol, corrected for its size, and set against HSE06's band edges", "program": "VASP 6.6.1, with our DFT code for the band edges and the permittivity, and pydefect 0.10.1 for the correction", "known_error": "Twenty-four acceptors' levels were 0.26 eV from measured ones on average, and mostly too deep; formation energies were 0.5 eV off for Schottky and Frenkel pairs, nearly all in halides, and a like calculation of neutral oxygen vacancies was 0.8 eV off."}, "notes": ["N₂ is taken as no richer than at 1000 K and 1 bar, and all else is at 0 K.", "The remaining notes are on the crystal's structure and ground state.", "r²SCAN+rVV10 puts Cu's and Ag's filled d levels too high, so such a compound's gap is typically 0.6 to 1.1 eV too narrow, and can close.", "With spin–orbit coupling a gap in r²SCAN+rVV10 is usually too narrow, so it needn't be nearer the real one than the gap without."], "caution": "Some of these results are doubtful; see the notes after them.", "values": {"host_band_gap_eV": 1.3, "stable_charges": [0, -1], "further_charges_may_be_stable": true, "transition_levels": [{"charges": "0/-1", "above_valence_band_eV": null, "below_conduction_band_eV": null}], "formation_energy_with_fermi_level_at_valence_band_top_eV": {"+1": 3.26, "0": null, "-1": 3.14}, "formation_energy_with_fermi_level_in_mid_gap_eV": 2.49, "growth_for_these_energies": {"favours_the_defect": "most", "chemical_potentials_from_elements_at_0_K_eV": {"N": -1.03, "S": -0.69}, "in_equilibrium_with": ["elemental Cu", "N₂ gas at 1000 K and 1 bar", "solid Bi₂S₃ from the Materials Project"]}, "unpaired_electrons": {"0": 1, "-1": 0}}, "structure": {"cell": {"a": 6.18, "b": 3.891, "c": 14.362}, "sites": [["Bi", "4c", 0.2323, 0.25, 0.0623], ["Cu", "4c", 0.2443, 0.25, 0.8285], ["S", "4c", 0.1389, 0.25, 0.4011], ["S", "4c", 0.377, 0.25, 0.6804]], "relaxed_in": "r²SCAN+rVV10", "starting_structure": "a measured one from the Crystallography Open Database"}, "ground_state": {"method": "r²SCAN+rVV10", "program": "our DFT code", "energy_above_hull_meV_per_atom": 0, "magnetic_order": "none"}, "notes_on_the_results": {"notes": ["Charges from +1 to −1 were calculated, in a supercell of 64 atoms whose images lie 9.9 Å apart. There, at one mean-value k-point, away from Γ, VASP relaxed nine defect structures with PBEsol, and then, with r²SCAN+rVV10, the best at each charge that the defect held. A relaxation stops, often at its first step in the second functional, once it is predicted to gain under 4 meV more in the first or 8 meV in the second, and that gain is counted. One that runs out of steps may have up to 50 meV left. The size correction (after Kumagai and Oba) uses a static permittivity of 17 to 38 by axis. Of two sites it is on the one that is lowest at a charge of −1, by 0.37 eV in PBEsol. Its other charges were started only there, and on another site its levels may differ.", "Aligned by the mean electrostatic potential, HSE06's valence-band top lies 0.55 eV below r²SCAN+rVV10's, and its conduction-band bottom 0.02 eV above r²SCAN+rVV10's, whose gap is 0.72 eV with the supercell's settings. These values leave out spin–orbit coupling, which narrows the ground state's gap by 0.17 eV. Unless it is said below, a deep level stays put while those edges move, so its depth changes by that edge's shift.", "It isn't clear whether one of its orbitals shifts with a band edge from r²SCAN to HSE06, which leaves its acceptor level (between 0.18 and 0.57 eV above the valence-band top) unsettled.", "At a charge of −1, it has 2 Cu at 1.95 to 1.99 Å and 2 Bi at 2.23 Å, where S had 2 Cu at 2.28 Å and 2 Bi at 2.67 Å. At a charge of 0, with one unpaired electron and 36% of the atoms' spin on two Cu and one N, it has 2 Cu at 1.93 to 1.97 Å and 2 Bi at 2.25 Å, where S had 2 Cu at 2.28 Å and 2 Bi at 2.67 Å.", "At a charge of 0 the defect can capture an electron from the conduction-band bottom, which frees 0.73 eV. Its luminescence isn't settled, since its level (0/−1) turns on whether one of its orbitals moves with a band edge, which is in doubt, so these numbers are only for information. The atoms then move, by 1.8 amu^½ Å in mass-weighted distance, and give 0.11 eV to phonons, so the emission peaks at 0.61 eV. Of that relaxation, 0.06 eV is the correction for the cell's size, mostly for the ions' polarisation beyond it. The motion and its forces are only those within the cell. They relax too little within the cell for the phonons' energy to be told from noise, but by a classical estimate the band is 0.18 eV wide at half its height at 300 K. As it came, that energy is 32 meV, for a Huang–Rhys factor of 3.6, which is only for information. The two states' parabolas cross 0.83 eV up, which is the classical barrier to capture without light. Any error in HSE06's gap passes into these energies.", "These numbers aren't settled, and are only for information. With the Fermi level at the valence-band top, the formation energy came out at 2.57 eV at a charge of 0. Counted from the valence-band top, the runs put the level (0/−1) at 0.57 eV.", "At a charge of +1, where it isn't stable, the last carriers may be the band's own, which only so small a cell holds near the defect. Only the nearest neighbours are listed, so longer bonds may be left out."]}, "run_times": {"this_property": ["Our DFT code, r²SCAN single point, 2 runs (16 atoms): 7 s (24 k-points) and 14 s (112 k-points) on 4 vCPUs (AMD EPYC).", "Our DFT code, r²SCAN single point with band energies, 2 runs (16 atoms, 80 k-points): 9 s (bands at 52 k-points) and 12 s (bands at 103 k-points) on 16 vCPUs (AMD EPYC).", "Our DFT code, r²SCAN single point with band energies, 2 runs (16 atoms): 16 s (80 k-points, bands at 22 k-points) and 18 s (64 k-points, bands at 4 k-points) on 4 vCPUs (AMD EPYC).", "Our DFT code, HSE06 single point with band energies (16 atoms, 64 k-points, bands at 5 k-points): 2.5 min on 32 vCPUs (AMD EPYC).", "Our DFT code, r²SCAN DFPT Γ-point phonons, permittivity and Born charges with their ground state (16 atoms, 80 k-points, 288-point k-mesh for the density and further k-points of its own for the field's response): 4.0 min on 16 vCPUs (AMD EPYC).", "pydefect, finite-size charge corrections, 16 runs: 2 to 5 s each on 4 vCPUs (AMD EPYC), summing to 52 s.", "Its runs, timed or not, include those on the perfect crystal, and any on an element, but not those behind its hull of competing phases."]}}